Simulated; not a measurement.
{"formula": "Cs6PbBr8", "space_group": "R-3", "property": "refractive index and optical absorption", "method": {"name": "r²SCAN+rVV10 by independent particles, moved to HSE06's gap, without excitons, local fields, phonons or spin–orbit coupling", "program": "dft", "known_error": "In our tests on 54 crystals with direct gaps over 1.2 eV, it missed the refractive index measured below the gap by 3% on average, while Abbe numbers were about a quarter too high, and absorption near the edge was often only half the measured."}, "notes": ["The onsets share the error of HSE06's gap. In our tests on ten halides of Tl or Pb, HSE06 without spin–orbit coupling missed the measured gap by 0.3 eV on average, either way.", "In our tests on five halides of Tl or Pb, HSE06's gap with the coupling was 0.4 to 1.0 eV narrower than the measured one.", "Coordinates of k are in the reciprocal axes of the conventional cell.", "The remaining notes are on the crystal's structure and ground state.", "Without spin–orbit coupling, the gap in r²SCAN+rVV10 of a halide of Tl or Pb is typically about 10% too narrow.", "With spin–orbit coupling a gap in r²SCAN+rVV10 is usually too narrow, so it needn't be nearer the real one than the gap without."], "caution": "Some of these results are doubtful; see the notes after them.", "values": {"refractive_index_at_long_wavelengths": 1.75, "electronic_permittivity": 3.07, "refractive_index_at_589_nm": 1.79, "refractive_index_at_589_nm_by_polarisation": {"across c": 1.8, "along c": 1.79}, "birefringence_at_long_wavelengths": 0.005, "birefringence_at_589_nm": 0.005, "abbe_number": 25, "onset_of_direct_absorption_at_1_per_μm_eV": 4.97, "onset_above_band_gap_eV": 0.02, "onset_of_direct_absorption_at_10_per_μm_eV": 4.99, "direct_absorption_at_589_nm_per_μm": 0, "efficiency_of_an_ideal_solar_cell_0.5_μm_thick_by_direct_absorption_percent": 0.0}, "structure": {"cell": {"a": 10.367, "c": 20.815}, "sites": [["Cs", "18f", 0.0168, 0.407, 0.9187], ["Pb", "3a", 0, 0, 0], ["Br", "6c", 0, 0, 0.3442], ["Br", "18f", 0.0081, 0.2468, 0.082]], "relaxed_in": "r²SCAN+rVV10", "starting_structure": "a calculated one from the Alexandria database"}, "ground_state": {"method": "r²SCAN+rVV10", "program": "dft", "energy_above_hull_meV_per_atom": 31, "magnetic_order": "none"}, "notes_on_the_results": {"notes": ["Every transition is moved up by 0.50 eV, which makes the least direct gap 4.97 eV, as in HSE06. The band gap in HSE06 is 4.95 eV, and without phonons nothing is absorbed between the two.", "The transition across r²SCAN+rVV10's least direct gap, at a point near k = (0, 0, 1), is allowed: its Kane energy 2|p|²/m is 1.15 eV, as a mean over polarisations (0.00 across c and 3.4 along c).", "Up to 12 eV, the mean ε₂, smoothed by 0.1 eV, has peaks of 3.4 at 5.2 eV, 6.3 at 6.1 eV and 3.2 at 8.0 eV.", "Spin–orbit coupling, which is left out, narrows the least direct gap by 0.84 eV, and may move the onsets by as much."]}, "run_times": {"this_property": ["HSE06 single point with band energies (15 atoms, 2×2×2 k-mesh, bands at 4 k-points): 14 s on 16 vCPUs (AMD EPYC).", "r²SCAN+rVV10 single point with independent-particle optics (15 atoms, 3×3×3 k-mesh, 169 bands, k·p interpolation between the k-points): 1.7 min on 4 vCPUs (Intel Xeon).", "r²SCAN+rVV10 single point with independent-particle optics (15 atoms, 3×3×3 k-mesh, 1 k-point for the optics, 48 empty bands): 75 s on 4 vCPUs (Intel Xeon).", "Together these used 15 vCPU-minutes."]}}